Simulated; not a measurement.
{"formula": "NbPd2", "space_group": "Immm", "property": "lattice thermal conductivity", "of": {"temperature_K": 300}, "method": {"name": "the phonons' Boltzmann equation with three-phonon, four-phonon and isotope scattering but none by electrons, and wave-like tunnelling between branches, on forces from r²SCAN", "program": "The DFT code, phono3py 4.13 and FourPhonon 1.3, with our own scripts for the force constants", "known_error": "In our test on six metals, against the lattice's part in published calculations that have the electrons' scattering, three came within 15% and three were about 2 to 4 times too high, and four carbides and nitrides that we checked for their high values were 4 to 9 times too high."}, "notes": ["The conductivity is a mean over directions, for the perfect lattice as it is at 0 K, whether or not that survives to this temperature.", "The force constants were fitted to the forces in 114 randomly displaced supercells, without the long-range forces of Born charges, which need a gap.", "In r²SCAN the crystal has no gap, or one of under 0.1 eV. Heat that electrons carry, which is most of a good metal's, is left out, and so is their scattering of phonons. In our test, InAs, InSb and black phosphorus, whose calculated gaps are under 0.1 eV, came within 13% of their measured conductivities. Cu, TiC and θ-TaN came within 15% of the lattice's part in published calculations that have that scattering, but W was 4 times as high. Al was about 2 to 3.5 times as high as published even without it.", "The strongest bonds set the cubic forces' share, which says little of a loosely held atom.", "The carriers' medians are weighted by the heat that each mode carries, and that of the free path needn't be the product of the other two. These medians follow whichever modes still carry the heat, so more scattering can raise them.", "Branches are counted from the lowest at each wavevector.", "The phonons' mesh has 5,474 wavevectors, and a listed mode's share of the heat is that of all its equivalent wavevectors together. The modes nearest Γ also stand for the longer waves that the mesh misses, so their shares, and those of the lowest frequencies, depend on the mesh.", "Tunnelling between branches is in the conductivity, and is left out of the shares of the heat and of the medians. Tunnelling isn't calculated again for any figure in grains, with one isotope or without four-phonon scattering.", "The grains' walls are taken to scatter every phonon.", "The heat capacity and the diffusivity too are the vibrations' alone.", "The supercells' electrons are smeared by 0.2 eV, which weakens any anomaly that comes from the Fermi surface.", "Wavevectors q are in the reciprocal axes of the conventional cell."], "values": {"conductivity_W_per_m_K": 13, "conductivity_by_axis_W_per_m_K": {"a": 15, "b": 13, "c": 10}, "isotopically_pure_conductivity_W_per_m_K": 13, "conductivity_in_100_nm_grains_W_per_m_K": 9.9, "lattice_thermal_diffusivity_mm2_per_s": 5.0, "isochoric_heat_capacity_MJ_per_m3_K": 2.54, "heat_carriers": {"median_free_path_nm": 15, "median_speed_km_per_s": 2.1, "median_lifetime_ps": 8.1, "percent_of_heat_capacity_that_carries_half_the_heat": 9.4}, "frequency_below_which_heat_is_carried_cm-1": {"50%": 107, "90%": 167}, "percent_of_heat_by_frequency_cm-1": {"0 to 20": 4, "20 to 40": 9, "40 to 60": 9, "60 to 80": 10, "80 to 100": 13, "100 to 120": 15, "120 to 140": 14, "140 to 160": 13, "160 to 180": 9, "over 180": 5}, "percent_of_heat_by_branch": {"1": 20, "2": 20, "3": 25, "4": 10, "5": 9, "6": 9, "7 to 9": 7}, "modes_that_carry_the_most_heat": [{"branch": 3, "at": "q = (0, 1/17, 0)", "equivalent_wavevectors": 2, "frequency_cm-1": 25, "speed_km_per_s": 5.0, "lifetime_ps": 170, "percent_of_heat": 2.1}, {"branch": 3, "at": "q = (1/23, 0, 1/7)", "equivalent_wavevectors": 4, "frequency_cm-1": 38, "speed_km_per_s": 4.9, "lifetime_ps": 51, "percent_of_heat": 1.1}, {"branch": 3, "at": "q = (1/23, 1/17, 1/7)", "equivalent_wavevectors": 8, "frequency_cm-1": 50, "speed_km_per_s": 5.4, "lifetime_ps": 20, "percent_of_heat": 0.9}, {"branch": 3, "at": "q = (0, 0, 1/7)", "equivalent_wavevectors": 2, "frequency_cm-1": 32, "speed_km_per_s": 5.5, "lifetime_ps": 46, "percent_of_heat": 0.8}, {"branch": 3, "at": "q = (0, 1/17, 1/7)", "equivalent_wavevectors": 4, "frequency_cm-1": 44, "speed_km_per_s": 5.7, "lifetime_ps": 25, "percent_of_heat": 0.7}, {"branch": 3, "at": "q = (1/23, 1/17, 0)", "equivalent_wavevectors": 4, "frequency_cm-1": 41, "speed_km_per_s": 5.6, "lifetime_ps": 22, "percent_of_heat": 0.6}, {"branch": 3, "at": "q = (1/23, 0, 0)", "equivalent_wavevectors": 2, "frequency_cm-1": 27, "speed_km_per_s": 5.2, "lifetime_ps": 41, "percent_of_heat": 0.6}, {"branch": 1, "at": "q = (1/23, 1/17, 1/7)", "equivalent_wavevectors": 8, "frequency_cm-1": 20, "speed_km_per_s": 2.7, "lifetime_ps": 45, "percent_of_heat": 0.5}], "heat_capacity_weighted_anharmonic_linewidth_percent_of_frequency": 0.73, "cubic_forces_at_classical_thermal_displacements_percent_of_harmonic": 15, "four_phonon_percent_of_heat_carrying_phonons_scattering": 11, "tunnelling_percent_of_conductivity": 1}, "structure": {"cell": {"a": 2.827, "b": 3.93, "c": 8.41}, "sites": [["Nb", "2a", 0, 0, 0], ["Pd", "4i", 0, 0, 0.3336]], "relaxed_in": "r²SCAN", "starting_structure": "a calculated one from the Materials Project"}, "ground_state": {"method": "r²SCAN", "program": "dft", "energy_above_hull_meV_per_atom": 0, "magnetic_order": "none"}, "notes_on_the_results": {"notes": ["The conductivity would be 18% higher without four-phonon scattering, and 7% lower in the relaxation-time approximation.", "Our own correction for the longest sound waves, which phono3py's mesh samples poorly, gives 4% of the conductivity.", "A separate calculation of its harmonic spectrum, by frozen waves, found no imaginary mode at its own wavevectors."]}, "run_times": {"this_property": ["Drawing of randomly displaced supercells: 1 s on 4 vCPUs (Intel Xeon).", "r²SCAN single point, 104 runs: from 11 s (21 atoms, 45 k-points) to 90 s (30 atoms, 108 k-points) on 16 vCPUs, summing to 41 min.", "r²SCAN single point, 14 runs (18 atoms): from 27 s to 74 s (both of those: 60 k-points) on 4 vCPUs, summing to 12 min.", "phono3py and FourPhonon, phonon Boltzmann transport with three-phonon scattering and randomly sampled four-phonon processes, after a fit of force constants to given forces (3 atoms, 5,474 three-phonon q-points): 6.4 min on 16 vCPUs (AMD EPYC).", "Together these used 13 vCPU-hours."]}}